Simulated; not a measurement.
{"formula": "Sc4MgNi", "space_group": "F-43m", "property": "relaxed structure and formation energy", "method": {"name": "r²SCAN", "program": "dft", "known_error": "On alloys and other crystals with few anions or none in our tests, it missed measured formation enthalpies by 0.05 eV per atom and volumes by 1.5% on average. Its competing phases and elements may have used any of our builds. Put on one zero, their energies agreed within 0.13 meV per atom in nine of ten, but about one magnetic run in fifty ended in another state."}, "notes": ["A learned potential took the relaxation's first steps, and DFT finished it. No distortion of lower symmetry was looked for, except any that an order of spins or orbitals brings, so the crystal may be unstable against one.", "The hull is built from a list of measured and predicted phases of these elements, in the same method. Most of those were relaxed by a learned potential and then loosely by DFT, which in a few left the potential's cell as it was.", "In our tests the cohesive energies of 22 transition metals missed by 0.4 eV per atom on average, and a compound carries its elements' errors in proportion.", "The states at the Fermi level are averaged over about 0.1 eV.", "A label such as Sc1 counts that element's sites, in the structure's order.", "The formation energy is relative to hcp Sc (ferromagnetic in r²SCAN, unlike the real metal; the moments lower that metal by about 40 meV per Sc atom), hcp Mg and ferromagnetic fcc Ni.", "Our list of phases has no other structure of this formula, so none was compared."], "caution": "Some of these results are doubtful; see the notes after them.", "structure": {"cell": {"a": 12.752}, "sites": [["Sc", "16e", 0.0956, 0.0956, 0.0956], ["Sc", "24f", 0.3139, 0, 0], ["Sc", "24g", 0.5641, 0.25, 0.25], ["Mg", "16e", 0.3311, 0.3311, 0.3311], ["Ni", "16e", 0.8918, 0.8918, 0.8918]], "relaxed_in": "r²SCAN", "before_relaxation": {"source": "a calculated one from the Alexandria database", "space_group": "F-43m", "cell": {"a": 12.761}, "sites": [["Sc", "16e", 0.0963, 0.0963, 0.0963], ["Sc", "24f", 0.3144, 0, 0], ["Sc", "24g", 0.5637, 0.25, 0.25], ["Mg", "16e", 0.3316, 0.3316, 0.3316], ["Ni", "16e", 0.8919, 0.8919, 0.8919]]}}, "values": {"formation_energy_eV_per_atom": -0.17, "energy_above_hull_meV_per_atom": 18, "cohesive_energy_eV_per_atom": 3.92, "band_gap_eV": 0.0, "states_at_fermi_level_per_eV_per_atom": 0.97, "unenhanced_sommerfeld_coefficient_mJ_per_K2_per_mol_of_atoms": 2.28, "density_g_per_cm3": 3.37, "volume_Å3_per_atom": 21.6, "magnetic_order": "ferromagnetic", "kind_of_order_is_decided_in_this_method": false, "net_moment_μB_per_formula_unit": 1.49, "dimensions_of_bonding": 3, "is_polar": false, "nearest_neighbours_Å": {"Sc–Ni": 2.61, "Mg–Mg": 2.93, "Sc–Mg": 3.05}, "neighbours": {"Sc1": "3 Ni at 2.61 Å, 9 Sc (3 at 3.27 and 6 at 3.45 Å) and 3 Mg at 3.28 Å", "Sc2": "2 Mg at 3.05 Å, 2 Ni at 3.27 Å and 10 Sc (2 at 3.27, 4 at 3.36 and 4 at 3.39 Å)", "Sc3": "2 Ni at 2.62 Å (155° apart), 2 Mg at 3.31 Å and 10 Sc (4 at 3.35, 4 at 3.39 and 2 at 3.45 Å)", "Mg": "3 Mg at 2.93 Å and 9 Sc (3 at 3.05, 3 at 3.28 and 3 at 3.31 Å) [icosahedron]", "Ni": "9 Sc (3 at 2.61, 3 at 2.62 and 3 at 3.27 Å)"}, "shortest_distances_of_other_pairs_Å": {"Ni–Ni": 3.9}, "lowest_mixture_of_other_formulas": [{"formula": "Sc9Mg5Ni4", "space_group": "P4/mmm", "share_of_atoms": 0.6, "formation_energy_eV_per_atom": -0.255, "structure_is_by_analogy": true}, {"formula": "Sc", "share_of_atoms": 0.267}, {"formula": "Sc3Ni", "space_group": "Pnma", "share_of_atoms": 0.133, "formation_energy_eV_per_atom": -0.257, "structure_is_by_analogy": true}], "energy_above_that_mixture_meV_per_atom": 18}, "notes_on_the_results": {"notes": ["The relaxed crystal is itself among the listed phases, one from Alexandria.", "The magnetic order is undecided, since the lowest states are too close to rank with confidence. DFT often gives a metal weak moments that the real one lacks, so this one's may not be real."]}, "run_times": {"relaxation_and_ground_state": ["The learned potential PET-OMat, first guess at the structure, which DFT may not use (24 atoms): 7 s on 4 vCPUs (Intel Xeon).", "r²SCAN single point, 2 runs (24 atoms): 26 s (5×5×5 k-mesh, light settings) and 45 s (3×3×3 k-mesh, spin-polarised) on 4 vCPUs (Intel Xeon).", "r²SCAN single point, 12 runs (spin-polarised): from 15 s (24 atoms, 5×5×5 k-mesh, light settings) to 4.3 min (48 atoms, 64 k-points, light settings) on 16 vCPUs, summing to 22 min.", "r²SCAN relaxation (24 atoms, 5×5×5 k-mesh, spin-polarised, 5 steps): 57 s on 16 vCPUs (Intel Xeon).", "r²SCAN single point with band energies (24 atoms, 6×6×6 k-mesh, bands at 32 k-points, spin-polarised): 43 s on 16 vCPUs (AMD EPYC).", "Together these used 6.3 vCPU-hours."]}}